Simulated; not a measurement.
{"formula": "Sr2CoCmO6", "space_group": "P-1", "property": "magnetic ordering temperature, exchange couplings and magnons", "method": {"name": "r²SCAN linear response, with a classical Monte Carlo", "program": "The DFT code and UppASD 6.0.2", "known_error": "On insulators it came within a fifth of the measured ordering temperature for 10 of 16 in our first test, but within a quarter for only 3 of 11 in a second, where it gave 0.5 to 5 times the measured one."}, "notes": ["These values belong to the calculated collinear order, which may well not be the real one, and another order would have others.", "The spins are turned slightly, with all the electrons free to relax, and the energy is mapped on E = −Σ J e·e over pairs of unit vectors, so a positive J favours parallel spins.", "The response is on a k-mesh of 96 points, with 212 empty bands and a smearing of 0.05 eV.", "The response leaves out the U with which the crystal was relaxed.", "The Curie–Weiss temperature is much rougher than an ordering temperature, and can have the wrong sign where couplings compete.", "An element's sites are numbered as they come in the structure.", "The remaining notes are on the crystal's structure and ground state.", "Nearly all the compounds of Cm from which the hull is built are copies of like elements' compounds, so a missing competing phase is likelier than usual.", "In our tests on oxides, the gap in r²SCAN with a U missed measured ones by 0.5 eV on average, and was about as often too wide as too narrow.", "r²SCAN+U can choose the wrong magnetic order, or give one to a crystal that really has none.", "With a U, an order of the d orbitals can distort a crystal far more than it really does."], "caution": "The crystal's structure or ground state is in some doubt; see the notes after the results.", "values": {"neel_temperature_K": null}, "structure": {"cell": {"a": 5.612, "b": 5.721, "c": 5.791, "alpha": 91.28, "beta": 118.84, "gamma": 118.61}, "sites": [["Sr", "2i", 0.4886, 0.7479, 0.2345], ["Co", "1a", 0, 0, 0], ["Cm", "1g", 0, 0.5, 0.5], ["O", "2i", 0.0574, 0.2915, 0.7949], ["O", "2i", 0.0928, 0.831, 0.8126], ["O", "2i", 0.4973, 0.2655, 0.3181]], "relaxed_in": "r²SCAN+U (U = 2.3 eV on Co)", "starting_structure": "a guess, made by putting other elements into another crystal's structure, with its cell estimated from like compounds, by learned potentials and a fit to DFT's volumes"}, "ground_state": {"method": "r²SCAN+U", "program": "dft", "energy_above_hull_meV_per_atom": 38, "magnetic_order": "antiferromagnetic", "kind_of_order_is_decided_in_this_method": false}, "notes_on_the_results": {"notes": ["Because of the f moments of Cm, none of the figures below is given as a value.", "In this calculation it is an insulator, with a gap of 0.20 eV. That is judged on a k-mesh, between whose points so narrow a gap may close. Its spins are Co 3.17 and Cm 5.57 μB, with what they induce around them. The moment on O2 (0.18 μB) counts as induced, and not as a spin. Spin–orbit coupling is left out, and the functional describes the f moments of Cm badly, so what follows may be far from the truth.", "The chief couplings in meV, each with the first atom's number of such neighbours and how their spins lie: Co–Cm −15.9 (2 at 4.02 Å, opposed), +41.3 (2 at 4.08 Å, parallel), +45.6 (2 at 4.12 Å, parallel); Co–Co −4.0 (2 at 5.61 Å, opposed), −2.2 (2 at 5.79 Å, opposed), −0.8 (4 at 5.79 Å, parallel); Cm–Cm +7.3 (2 at 8.23 Å, parallel). They are chosen by strength, number and nearness, and the strongest left out is Co–Co +7.3 (2 at 8.23 Å, parallel).", "All of one atom's couplings add up to: Co +243, Cm +236 meV. In such a sum each counts as positive where it favours this order. The model fades them out between 7 and 14 Å, and each sum is of the faded ones, though the chief couplings are given whole. In the model, parallel spins lie 43 meV per spin above this order, with the structure held.", "In the model this order is stable against every small turn, so no spiral, canting or other order lies lower.", "In a classical Monte Carlo (UppASD) it orders at 687 K, against 926 K in mean field. The Curie–Weiss temperature is +520 K for these classical spins.", "Magnons, by UppASD's linear spin-wave theory without anisotropy: their band is 196 meV wide, and long waves travel at 23 km/s in the fastest direction and 11 in the slowest.", "With the same couplings, quantum spins that all had one S would have mean-field and Curie–Weiss temperatures (S + 1)/S times as large as these classical ones. But the model's moments differ in size, and if the real spins do too, no such factor holds.", "The remaining notes are on the crystal's structure and ground state.", "The crystal's relaxation began in space group Fm-3m with 10 atoms in the primitive cell, and didn't keep that symmetry.", "The magnetic order is undecided, since the states that were compared may fill their orbitals differently.", "Against the structure on which the magnetic orders were first compared, the lowest one's relaxation strains the crystal by up to 2.6% and shifts atoms by up to 0.42 Å."]}, "run_times": {"this_property": ["r²SCAN single point (20 atoms, 60 k-points, spin-polarised, light settings): 41 s on 16 vCPUs (Intel Xeon).", "r²SCAN single point with exchange couplings (20 atoms, 96 k-points, spin-polarised): 27 min on 16 vCPUs (Intel Xeon).", "UppASD, classical Heisenberg Monte Carlo temperature scan with the model's ground state and spin waves (4 spins and 348 couplings per cell, supercells of some thousands of spins): 19 s on 16 vCPUs (AMD EPYC).", "Together these used 7.5 vCPU-hours."]}}